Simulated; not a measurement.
{"formula": "Rb2CeNpO6", "space_group": "Fm-3m", "property": "magnetic ground state among collinear orders", "method": {"name": "r²SCAN+U (U = 1 eV on Ce and 1 eV on Np)", "program": "dft", "known_error": "Our tests don't give its error for the magnetic order of a compound of Np or Pu, and it can choose the wrong order, or give one to a crystal that really has none."}, "notes": ["The moments are spins alone, and a site's is that within a sphere whose radius is about 0.4 of its atom's shortest bond.", "The values with spin–orbit coupling rest on a further run, with no atom moved and the spins started along c. All the others leave it out. A small change in an actinide's spin doesn't show that the coupling matters little.", "The moments on neptunium are the spins alone, without the orbital moment, which opposes the spin and is usually as large or larger. The real moments on neptunium, and their order, may be quite different, or they may vanish.", "In our tests on UO₂, CeO₂ and CeF₃, the gap in r²SCAN+U was about 1 to 3 eV too narrow (against the measured gaps in Chen and Kaltsoyannis, J. Phys. Chem. C 126, 11426, 2022; Lukens et al., Chemical Science, 2023; and Itoh et al., Journal of Luminescence, 2009).", "With spin–orbit coupling a gap in r²SCAN+U is usually too narrow, so it needn't be nearer the real one than the gap without."], "caution": "Some of these results are doubtful; see the notes after them.", "structure": {"cell": {"a": 8.67}, "sites": [["Rb", "8c", 0.25, 0.25, 0.25], ["Ce", "4a", 0, 0, 0], ["Np", "4b", 0.5, 0.5, 0.5], ["O", "24e", 0.2606, 0, 0]], "relaxed_in": "r²SCAN+U (U = 1 eV on Ce and 1 eV on Np)", "starting_structure": "a calculated one from the Alexandria database"}, "values": {"magnetic_order": "antiferromagnetic", "kind_of_order_is_decided_in_this_method": true, "net_moment_μB_per_formula_unit": 0.0, "site_moments_μB": {"Np": [1.07, -1.07], "O": [0.05, -0.05]}, "with_spin_orbit": {"sizes_of_spin_moments_μB": {"Np": 0.99}}, "without_it_on_the_same_k_points": {"sizes_of_spin_moments_μB": {"Np": 1.07}}, "list_of_orders": [{"order": "the ground state's order (spins opposed in half of the Np–Np pairs at 6.13 Å)", "energy_meV_per_magnetic_atom": -0.8}, {"order": "parallel spins", "energy_meV_per_magnetic_atom": 0}, {"order": "spins opposed in 2/3 of the Np–Np pairs at 6.13 Å", "energy_meV_per_magnetic_atom": 0.2}, {"order": "no moments", "energy_meV_per_magnetic_atom": 927}]}, "ground_state": {"method": "r²SCAN+U", "program": "dft", "energy_above_hull_meV_per_atom": 47}, "notes_on_the_results": {"notes": ["By their coarse meshes of k-points, the list's energies can be several meV off.", "Spins are opposed in half of the Np–Np pairs at 6.13 Å and in all at 8.67 Å. The spins form alternating (111) layers, 5.0 Å apart. With its spins parallel, the net moment is 1.00 μB per formula unit, which counts the spin outside the spheres too.", "This is the lowest state found from four collinear starts. The list's distances and energies, per Np, are from rougher runs with fewer k-points, on the structure relaxed from parallel spins. With the full k-points, and relaxed only where that promised a gain, this state lies 0.7 meV per Np below parallel spins. Relaxing this order promised next to no gain, so its structure is the one to which the parallel start relaxed. In the list, the state at +927 is a metal.", "The electrons with a U may settle in several states, and this is the lowest that a search found in this cell."]}}